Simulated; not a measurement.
{"formula": "La2Rh2Bi", "space_group": "P4/mbm", "property": "relaxed structure and formation energy", "method": {"name": "r²SCAN", "program": "our DFT code", "known_error": "On compounds other than oxides and halides in our tests, it missed measured formation enthalpies by 0.06 eV per atom and volumes by 1.6% on average. Its competing phases and elements may have used any of our builds. Put on one zero, their energies agreed within 0.13 meV per atom in nine of ten, but about one magnetic run in fifty ended in another state."}, "notes": ["A learned potential took the relaxation's first steps, and DFT finished it. No distortion of lower symmetry was looked for, except any that an order of spins or orbitals brings, so the crystal may be unstable against one.", "The values with spin–orbit coupling rest on a further run, with no atom moved. All the others leave it out. In our tests on six compounds, our DFT code and VASP differed by 0.01 eV per atom on average in the coupling's effect on the formation energy.", "The hull is built from a list of measured and predicted phases of these elements, in the same method. Most of those were relaxed by a learned potential and then loosely by DFT, which in a few left the potential's cell as it was.", "In our tests the cohesive energies of 22 transition metals missed by 0.4 eV per atom on average, and a compound carries its elements' errors in proportion.", "Without spin–orbit coupling, which lowers free atoms of Tl, Pb, Bi and Po, the cohesive energy is too high.", "The states at the Fermi level are averaged over about 0.1 eV.", "The formation energy is relative to double hcp La, fcc Rh and rhombohedral Bi.", "Our list of phases has no other structure of this formula, so none was compared."], "values": {"formation_energy_eV_per_atom": -0.828, "energy_above_hull_meV_per_atom": 135, "cohesive_energy_eV_per_atom": 5.03, "band_gap_eV": 0.0, "states_at_fermi_level_per_eV_per_atom": 0.55, "unenhanced_sommerfeld_coefficient_mJ_per_K2_per_mol_of_atoms": 1.3, "density_g_per_cm3": 9.62, "volume_Å3_per_atom": 23.91, "magnetic_order": "none", "formation_energy_with_spin_orbit_eV_per_atom": -0.812, "band_gap_with_spin_orbit_eV": 0.0, "states_at_fermi_level_with_spin_orbit_per_eV_per_atom": 0.53, "dimensions_of_bonding": 3, "is_polar": false, "nearest_neighbours_Å": {"Rh–Rh": 2.89, "La–Rh": 2.91, "Rh–Bi": 3.05}, "neighbours": {"La": "6 Rh (2 at 2.91 and 4 at 3.11 Å), 4 Bi at 3.49 Å and 7 La (1 at 3.85, 2 at 3.95 and 4 at 4.06 Å)", "Rh": "1 Rh at 2.89 Å, 6 La (2 at 2.91 and 4 at 3.11 Å) and 2 Bi at 3.05 Å", "Bi": "4 Rh at 3.05 Å and 8 La at 3.49 Å"}, "shortest_distances_of_other_pairs_Å": {"Bi–Bi": 3.95}, "lowest_mixture_of_other_formulas": [{"formula": "LaRh2", "space_group": "Fd-3m", "share_of_atoms": 0.6, "formation_energy_eV_per_atom": -0.731, "structure_is_from": "the Materials Project"}, {"formula": "LaBi", "space_group": "Fm-3m", "share_of_atoms": 0.4, "formation_energy_eV_per_atom": -1.312, "structure_is_from": "the Materials Project"}], "energy_above_that_mixture_meV_per_atom": 135}, "structure": {"cell": {"a": 7.784, "c": 3.947}, "sites": [["La", "4g", 0.1748, 0.6748, 0], ["Rh", "4h", 0.3687, 0.8687, 0.5], ["Bi", "2b", 0, 0, 0.5]], "relaxed_in": "r²SCAN", "before_relaxation": {"source": "a calculated one from the Alexandria database", "space_group": "P4/mbm", "cell": {"a": 7.833, "c": 3.949}, "sites": [["La", "4g", 0.1734, 0.6734, 0], ["Rh", "4h", 0.3692, 0.8692, 0.5], ["Bi", "2b", 0, 0, 0.5]]}}, "notes_on_the_results": {"notes": ["No lower state came from starting with parallel or opposed spins."]}, "run_times": {"relaxation_and_ground_state": ["The learned potential PET-MAD, first guess at the structure, which DFT may not use (10 atoms): 12 s on 4 vCPUs (Intel Xeon).", "Our DFT code, r²SCAN single point, 9 runs (10 atoms): from 17 s (192 k-points, light settings) to 61 s (160 k-points, spin-polarised, light settings) on 4 vCPUs (Intel Xeon), summing to 4.9 min.", "Our DFT code, r²SCAN single point, 3 runs (20 atoms, 96 k-points, spin-polarised, light settings): 13 to 22 s each on 16 vCPUs (Intel Xeon), summing to 55 s.", "Our DFT code, r²SCAN relaxation, 2 runs (10 atoms, 5 steps): 12 s (160 k-points) and 29 s (400 k-points) on 16 vCPUs (Intel Xeon).", "Our DFT code, r²SCAN single point with band energies (10 atoms, 180 k-points, bands at 118 k-points): 13 s on 16 vCPUs (Intel Xeon).", "Our DFT code, r²SCAN single point with density of states (10 atoms, 108 k-points, 864-point k-mesh for the density of states): 43 s on 4 vCPUs (Intel Xeon).", "Our DFT code, r²SCAN+SOC single point with density of states (10 atoms, 108 k-points, 864-point k-mesh for the density of states): 53 s on 16 vCPUs (Intel Xeon).", "Together these used 66 vCPU-minutes."]}}